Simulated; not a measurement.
{"formula": "Rb3PaS8", "space_group": "I-42m", "property": "refractive index and optical absorption", "method": {"name": "r²SCAN+rVV10 by independent particles, moved to HSE06's gap, without excitons, local fields, phonons or spin–orbit coupling", "program": "dft", "known_error": "In our tests on 54 crystals with direct gaps over 1.2 eV, it missed the refractive index measured below the gap by 3% on average, while Abbe numbers were about a quarter too high, and absorption near the edge was often only half the measured."}, "notes": ["The onsets share the error of HSE06's gap. In our three tests on gaps that end in an empty f level, HSE06 without spin–orbit coupling lay 0 to 1.1 eV above the measured optical gap.", "Coordinates of k are in the reciprocal axes of the conventional cell.", "The remaining notes are on the crystal's structure and ground state.", "Few compounds of Pa have been made, so a missing competing phase is likelier than usual.", "The gap in r²SCAN+rVV10 is typically 20 to 30% too narrow, by our tests.", "With spin–orbit coupling a gap in r²SCAN+rVV10 is usually too narrow, so it needn't be nearer the real one than the gap without."], "caution": "Some of these results are doubtful; see the notes after them.", "values": {"refractive_index_at_long_wavelengths": 2.12, "electronic_permittivity": 4.48, "refractive_index_at_589_nm": 2.26, "refractive_index_at_589_nm_by_polarisation": {"across c": 2.19, "along c": 2.39}, "birefringence_at_long_wavelengths": 0.181, "birefringence_at_589_nm": 0.191, "abbe_number": 7.2, "onset_of_direct_absorption_at_1_per_μm_eV": 2.79, "onset_above_band_gap_eV": 0.1, "onset_of_direct_absorption_at_10_per_μm_eV": 2.92, "direct_absorption_at_589_nm_per_μm": 0, "efficiency_of_an_ideal_solar_cell_0.5_μm_thick_by_direct_absorption_percent": 7.1}, "structure": {"cell": {"a": 8.537, "c": 9.566}, "sites": [["Rb", "2a", 0, 0, 0], ["Rb", "4d", 0, 0.5, 0.25], ["Pa", "2b", 0, 0, 0.5], ["S", "8i", 0.1432, 0.1432, 0.2851], ["S", "8i", 0.2244, 0.2244, 0.4782]], "relaxed_in": "r²SCAN+rVV10", "starting_structure": "a guess, made by putting other elements into another crystal's structure, and relaxing or resizing it with learned potentials"}, "ground_state": {"method": "r²SCAN+rVV10", "program": "dft", "energy_above_hull_meV_per_atom": 0, "magnetic_order": "none"}, "notes_on_the_results": {"notes": ["Every transition is moved up by 0.91 eV, which makes the least direct gap 2.76 eV, as in HSE06. The band gap in HSE06 is 2.69 eV, and without phonons nothing is absorbed between the two.", "The transition across r²SCAN+rVV10's least direct gap, at the zone-boundary point k = (0.5, 0.5, 0), is weak: its Kane energy 2|p|²/m is 0.14 eV, as a mean over polarisations (0.21 across c and 0.00 along c). That is summed over the 2 transitions within about 0.03 eV of the lowest. The first transition at that point whose mean Kane energy is 1 eV or more lies 2.60 eV higher.", "The polarisations' onsets lie close together: their spread, from where one reaches 1 per μm to where all do, is 0.04 eV.", "Up to 10 eV, the mean ε₂, smoothed by 0.1 eV, has 6 peaks, of which the lowest in energy and the most prominent are 2.9 at 3.1 eV, 3.2 at 3.9 eV, 3.2 at 5.6 eV and 6.7 at 7.6 eV.", "Sunlight (AM1.5G) offers 4.1 mA/cm² above the band gap of 2.69 eV, of which a film 500 nm thick on a mirror, with no reflection at its front, absorbs 3.2 by direct transitions. With only the radiative loss of a perfect absorber with that gap, a film's efficiency would be 7.1%.", "Local fields, which are strong in a molecule or a molecular ion, would lower the index most along its bonds, and can halve the birefringence. If p, d or f levels of Pa form a band edge, spin–orbit coupling mixes them, which can brighten a weak or forbidden transition, though not one that parity forbids. r²SCAN+rVV10 misplaces the f levels of Pa, so the transitions from or to them are unreliable.", "Spin–orbit coupling, which is left out, narrows the least direct gap by 0.19 eV, and may move the onsets by as much. The Abbe number would be lower, with the edge so near to blue light."]}, "run_times": {"this_property": ["HSE06 single point with band energies (12 atoms, 3×3×3 k-mesh, bands at 4 k-points): 55 s on 16 vCPUs (AMD EPYC).", "r²SCAN+rVV10 single point with independent-particle optics (12 atoms, 75 k-points, 118 bands, k·p interpolation between the k-points): 54 s on 4 vCPUs (Intel Xeon).", "r²SCAN+rVV10 single point with independent-particle optics (12 atoms, 75 k-points, 1 k-point for the optics, 35 empty bands): 32 s on 4 vCPUs (Intel Xeon).", "Together these used 20 vCPU-minutes."]}}